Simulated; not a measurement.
{"formula": "NdB4", "space_group": "P4/mbm", "property": "relaxed structure and ground state", "method": {"name": "PBEsol", "program": "our DFT code", "in_general": "The crystal is relaxed with density functional theory in our DFT code, a plane-wave PAW code, using PBEsol, a GGA functional, with spin. DFT starts from a learned potential's guess (PET-MAD or PET-OMat) where that lies near the starting structure, and from the starting structure too where the guess goes far. A few collinear magnetic orders are tried wherever a moment survives, and the relaxation keeps the starting symmetry unless such an order lowers it. All this is at 0 K, for perfectly ordered crystals, without zero-point energy, spin–orbit coupling, a Hubbard U or long-range dispersion forces.", "caveats": ["Holding 4f in the core can leave false steps in formation energy against La and Lu, which keep it in the valence. We haven't measured them in PBEsol. A frozen 4f shell overstates the lanthanides' contraction. In our r²SCAN tests against measured cells, insulators' volumes were typically 2% too large with Pr or Nd and 1 to 2% too small with Dy to Tm, against 0.5% too large with Y, La or Lu.", "Our PAW files hold the 4f electrons of Nd in the core, as those of a trivalent ion, so its 4f moments and levels are left out unless a method treats that shell by name."]}, "notes": ["Nd is calculated as trivalent, with its 4f electrons held in the core, so their moment and levels are left out. Its PAW file is pslibrary's, regenerated by Quantum ESPRESSO 7.5's atomic code with an added f projector that was set by agreement with VASP.", "Holding 4f in the core can leave false steps in formation energy against La and Lu, which keep it in the valence. We haven't measured them in PBEsol. A frozen 4f shell overstates the lanthanides' contraction. In our r²SCAN tests against measured cells, insulators' volumes were typically 2% too large with Pr or Nd and 1 to 2% too small with Dy to Tm, against 0.5% too large with Y, La or Lu."], "values": {"volume_Å3_per_atom": 10.57, "density_g_per_cm3": 5.89, "formation_energy_eV_per_atom": -0.585, "band_gap_eV": 0.0, "magnetic_order_without_4f_moments": "none"}, "structure": {"cell": {"a": 7.193, "c": 4.088}, "sites": [["Nd", "4g", 0.1834, 0.6834, 0], ["B", "4e", 0, 0, 0.2048], ["B", "4h", 0.4122, 0.9122, 0.5], ["B", "8j", 0.039, 0.1745, 0.5]], "relaxed_in": "PBEsol", "starting_structure": "a measured one from the Crystallography Open Database", "before_relaxation": {"space_group": "P4/mbm", "cell": {"a": 7.178, "c": 4.1}, "sites": [["Nd", "4g", 0.1831, 0.6831, 0], ["B", "4e", 0, 0, 0.2053], ["B", "4h", 0.4114, 0.9114, 0.5], ["B", "8j", 0.0392, 0.1749, 0.5]]}}, "measured": ["Measured at an unlisted temperature: a = 7.178 Å and c = 4.100 Å (Journal of Alloys and Compounds 316, 4, 2001; COD 1511491). The relaxed volume is 0.1% larger. In the measured cell, the relaxed fractional coordinates put every atom within 0.01 Å of its measured place."], "notes_on_the_results": {"notes": ["Relaxed NdB₄: space group P4/mbm, 20 atoms in the primitive cell, 10.57 Å³ per atom, 5.89 g/cm³", "Neighbours: Nd has 18 B at 2.76 to 3.10 Å and 5 Nd (4 at 3.72 and 1 at 3.73 Å). B1 has 5 B (1 at 1.67 and 4 at 1.76 Å) and 4 Nd at 2.76 Å. B2 has 3 B (2 at 1.75 and 1 at 1.79 Å) and 6 Nd (4 at 2.91 and 2 at 3.10 Å). B3 has 5 B (1 at 1.75, 2 at 1.76 and 2 at 1.82 Å) and 4 Nd (2 at 2.79 and 2 at 2.86 Å).", "Formation energy: −0.585 eV per atom, from double hcp Nd (space group P6_3/mmc) and α-rhombohedral B (space group R-3m).", "Magnetism: no moments survive from a start with parallel spins. Nd's 4f moment is left out, since its 4f electrons are held in the core.", "Band gap (PBEsol): none, so it is a metal. Its electrons could fill whole bands, but these overlap the next by at least 0.83 eV. The density of states at the Fermi level, averaged over about 0.1 eV, is 0.10 per eV per atom."]}, "run_times": {"this_calculation": ["The learned potential PET-OMat, first guess at the structure, which DFT may not use (20 atoms): 8 s on 4 vCPUs (AMD EPYC).", "Our DFT code, PBEsol single point, 4 runs (20 atoms): from 3 s (160 k-points, light settings) to 7 s (48 k-points, spin-polarised) on 4 vCPUs (AMD EPYC), summing to 22 s.", "Our DFT code, PBEsol relaxation (20 atoms, 180 k-points, 6 steps): 18 s on 16 vCPUs (Intel Xeon).", "Our DFT code, PBEsol single point with band energies (20 atoms, 216 k-points, bands at 128 k-points): 5 s on 16 vCPUs (AMD EPYC).", "Together these used 8.1 vCPU-minutes."]}}